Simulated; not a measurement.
{"formula": "Al4Sb3As", "space_group": "P-43m", "property": "surface energy and band edges", "of": {"face": "(1 0 0)", "termination": "half a plane of Sb, with 2 Al at 1.57 Å beneath it as cut"}, "method": {"name": "r²SCAN+rVV10 on a slab, with HSE06 for the band edges that are marked so", "program": "dft", "known_error": "In our tests on ten faces, ionisation energies were on average 0.4 eV off in HSE06 and 0.8 in r²SCAN, and up to 1.1 and 1.7 too low (MgO), and seven faces' affinities 0.3 and 0.4 eV off on average, and up to 0.9 and 1.2; the surface energy is untested."}, "notes": ["The band edges are the crystal's own, and leave out the face's states in the gap.", "The cut leaves half of one plane on each side, and a face that ends in a whole plane can have very different values.", "The cut breaks 11.0 Al–Sb (2.65 Å) bonds per nm², for the two new faces together.", "The slab is bare and stoichiometric. A learned potential (PET-OMat) chose its cut and starting positions, from which r²SCAN+rVV10 relaxed it, with its middle held. A reconstruction may have been missed.", "The remaining notes are on the crystal's structure and ground state.", "Without spin–orbit coupling, a narrow gap in r²SCAN+rVV10 of a compound of Sb, Te, Hg or Tl can be too wide as well as too narrow.", "With spin–orbit coupling a gap in r²SCAN+rVV10 is usually too narrow, so it needn't be nearer the real one than the gap without."], "caution": "Some of these results are doubtful; see the notes after them.", "values": {"surface_energy_J_per_m2": 1.02, "ionisation_energy_eV": 5.3, "electron_affinity_eV": 4.15, "ionisation_energy_hse06_eV": 5.45, "electron_affinity_hse06_eV": 4.03, "gap_at_face_eV": 1.0, "filled_surface_states_above_valence_top_eV": 0.15, "tensile_surface_stress_averaged_over_directions_N_per_m": 1.4, "outer_atoms_move_out_from_slab_middle_A": {"Sb": 0.08}}, "structure": {"cell": {"a": 6.035}, "sites": [["Al", "4e", 0.2402, 0.2402, 0.2402], ["Sb", "3c", 0, 0.5, 0.5], ["As", "1a", 0, 0, 0]], "relaxed_in": "r²SCAN+rVV10", "starting_structure": "an ordered model of a disordered alloy, made by putting other elements into a structure from the Materials Project or the Crystallography Open Database and relaxing it with the learned potential PET-OMat", "slab": {"atoms": 64, "thickness_A": 24.1, "surface_cell": {"a": 6.04, "b": 12.07, "gamma": 90.0}}}, "ground_state": {"method": "r²SCAN+rVV10", "program": "dft", "energy_above_hull_meV_per_atom": 25, "magnetic_order": "none"}, "notes_on_the_results": {"notes": ["Relaxing forms new Al–Al bonds of 2.76 Å.", "It moves Al atoms by up to 1.4 Å, so the values are of a face that has rearranged, and may no longer end as it was cut.", "The values leave out spin–orbit coupling, which takes the crystal's gap from 1.14 to 0.96 eV, and can move both band edges."]}, "run_times": {"this_property": ["The learned potential PET-OMat, first guess at the structure, which DFT may not use (8 atoms): 7 s on 4 vCPUs (Intel Xeon).", "The learned potential PET-OMat, screening and relaxations of candidate slabs, 4 runs (at most 128 atoms): from 58 s (1 face) to 4.9 min (9 faces) on 16 vCPUs (AMD EPYC), summing to 9.0 min.", "r²SCAN+rVV10 single point, 27 runs: from 18 s (32 atoms, 6 k-points, cell with vacuum) to 5.1 min (96 atoms, 27 k-points, cell with vacuum) on 16 vCPUs (AMD EPYC), summing to 37 min.", "r²SCAN+rVV10 single point, 10 runs: from 9 s (8 atoms, 72 k-points) to 39 s (8 atoms, 1,125 k-points) on 4 vCPUs (AMD EPYC), summing to 3.4 min.", "r²SCAN+rVV10 relaxation in a fixed cell, 11 runs (cell with vacuum): from 16 s (24 atoms, 6 k-points, 4 steps) to 4.3 min (96 atoms, 12 k-points, 7 steps) on 16 vCPUs (AMD EPYC), summing to 17 min.", "r²SCAN+rVV10 single point with band energies, 4 runs (cell with vacuum): from 51 s (40 atoms, 20 k-points, bands at 16 k-points) to 3.9 min (96 atoms, 9 k-points, bands at 12 k-points) on 16 vCPUs (AMD EPYC), summing to 7.8 min.", "r²SCAN+rVV10 single point with band energies, 2 runs (8 atoms, bands at 1 k-point): 7 s (5×5×5 k-mesh) and 7 s (32 k-points) on 4 vCPUs (AMD EPYC).", "HSE06 single point with band energies (8 atoms, 5×5×5 k-mesh, bands at 1 k-point): 19 s on 16 vCPUs (AMD EPYC).", "HSE06 single point, 3 runs (6 k-points, cell with vacuum): from 4.0 min (24 atoms) to 30 min (48 atoms) on 16 vCPUs (AMD EPYC), summing to 40 min.", "HSE06 single point, 2 runs (64 atoms, 4 k-points, cell with vacuum): 29 min to 3.1 h each on 32 vCPUs (AMD EPYC).", "Together these used 145 vCPU-hours.", "These runs were for 7 cuts of its faces together."]}}